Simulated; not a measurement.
{"title": "Diffusion of Pt through ordered TiAlN₂, by N vacancies", "series": ["Guests in ordered TiAlN₂, on the N site", "Pt in conducting nitrides, on a non-metal's site"], "method": "Plane-wave PAW DFT in our DFT code, in a neutral periodic cell of the ideal crystal, of fixed size, at 0 K, with no zero-point energy or spin–orbit coupling. The learned potential PET-OMat-S 1.0 proposed starting structures, and gives none of the values. r²SCAN relaxed them with quicker settings: a 2×2×2 k-mesh, a smearing of 0.2 eV, coarser grids, larger cores for a host's late metals, and plane waves that fade out around 390 eV. r²SCAN's energies are single points at those structures, on a 6×6×6 mesh (interpolated from a coarser one) with that cutoff at 570 eV and a search for lower electronic and magnetic states, and are extrapolated from a smearing of 0.1 eV to none. PBEsol, RPBE and optB86b-vdW gave single points on the coarse mesh, with spin only where r²SCAN has moments and with those structures stretched to each one's own lattice, and take r²SCAN's correction for the mesh.", "search": "The potential found 14 forms and tried 80 paths between them. r²SCAN then made 15 relaxations, screened the saddles that could matter by single points, and made 10 climbing-image elastic bands, from bent starts. No saddle's vibrations were calculated. The search allows one vacancy, within 5.1 Å of the guest, and at most one host atom on a wrong site, so it leaves out clusters of vacancies. This is diffusion through the perfect lattice, while in a real film grain boundaries are often much faster.", "definitions": "The migration barrier is the highest saddle of the lowest path found on which the guest can travel without end, over the defect's lowest form. The pair has to travel as a whole, so the vacancy must also get round the guest, or leave it and come back. A binding energy is positive where the two attract. The activation energies are the highest saddle over the lone guest on its site, with and without the cost of making the vacancy, and hold at low temperature while few guests are paired. But where a vacancy costs less than the binding energy, most guests on these sites are paired in equilibrium, so the one with equilibrium vacancies counts from the pair, and equals the migration barrier. Clusters aren't allowed for. A guest that prefers another sort of site has to pay that difference too. A removed host atom joins its own pure element (hexagonal close-packed Ti; face-centred cubic Al; N₂ gas), so energies for different sites aren't for one equilibrium. A relaxation volume is by how much the defect would swell the crystal at a fixed shape (which the bulk modulus also assumes), and directions are on the conventional cell's three axes.", "known_errors": "Against measurements, the main method's activation energies with equilibrium vacancies, taken at a pure element's chemical potential or midway between the two and not at these records' narrower limits, were 51% off on average (2.25 eV, and at worst 101% too high, for Mo in MoSi₂) for 10 cases in TiC, ZrC, NbC, NiAl, MoSi₂, TiSi₂, CoSi₂ and TiN, and 9 were too high. That misses our mark for the values. The other functionals erred alike. The cell's size and the search's limits explain a part. The rest, which wasn't tested, is probably that real samples are off stoichiometry, and diffuse by clusters of defects or along boundaries. So diffusion in a real film may be many decades faster. The barrier wasn't checked apart from the other terms. In tests, a final mesh 1.6 times as dense moved 9 barriers by 0.01 eV on average (0.4% of their size, and 0.03 eV at most), and 21 vacancies' formation energies by 0.03 eV on average (1.4% of their size, and 0.13 eV at most). Cells of twice the size moved 14 barriers by 0.09 eV on average (3.0% of their size, and 0.39 eV at most), and 12 vacancies' formation energies by 0.07 eV on average (2.3% of their size, and 0.29 eV at most). VASP in our DFT code's place moved 7 barriers by 0.01 eV on average (0.3% of their size, and 0.02 eV at most), and 4 vacancies' formation energies by 0.01 eV on average (0.3% of their size, and 0.02 eV at most). The search can miss a lower path or form. Of 53 routes that a test searched again, twice as hard and with other potentials, 4 ended with a saddle or a resting form over 0.1 eV lower, and 2 with one that much higher, by up to 23% of the barrier. Binding energies are less sure in proportion. The denser mesh moved 7 of them by 0.03 eV on average (9% of their size, and 0.06 eV at most), and the larger cells moved 10 by 0.04 eV (10%, and 0.14 eV at most).", "host": {"name": "ordered TiAlN₂", "structure": "rock salt with its two metals in the γ-LiFeO₂ order, as a model of the random alloy", "space_group": "I4_1/amd (141)", "r²SCAN lattice constants, Å": [4.155, 4.155, 8.316], "r²SCAN bulk modulus, GPa": 278, "supercell": "128 sites, at least 11.75 Å from their images", "formation energy, eV per atom": {"r²SCAN": -1.56, "PBEsol": -1.51, "RPBE": -1.14, "optB86b-vdW": -1.54}, "r²SCAN mean Bader charges, e": {"Ti": 1.84, "Al": 2.54, "N": -2.19}}, "values": {"migration barrier, eV": {"r²SCAN": 4.0, "PBEsol": 3.64, "RPBE": 3.45, "optB86b-vdW": 3.65}, "vacancy's formation energy, eV": {"against pure N": {"r²SCAN": 4.14, "PBEsol": 3.79, "RPBE": 3.1, "optB86b-vdW": 3.96}}, "activation energy with equilibrium vacancies, eV": {"against pure N": {"r²SCAN": 6.82, "PBEsol": 6.4, "RPBE": 5.45, "optB86b-vdW": 6.52}}, "binding energy of the lowest pair, eV": {"r²SCAN": 1.32, "PBEsol": 1.03, "RPBE": 1.11, "optB86b-vdW": 1.09}, "activation energy at a fixed concentration of vacancies, eV": {"r²SCAN": 2.68, "PBEsol": 2.61, "RPBE": 2.35, "optB86b-vdW": 2.56}, "r²SCAN binding energy of a pair 5.09 Å apart, partly with the quicker settings, eV": -0.01, "the path's highest hop that moves the guest": {"in which": "the guest moves 2.18 Å", "its top over the lowest pair, eV": {"r²SCAN": 1.74, "PBEsol": 1.52, "RPBE": 1.5, "optB86b-vdW": 1.62}}, "directions": "That barrier is for travel within the (0 0 1) plane or any equivalent. A vacancy that goes further than 5.1 Å from the guest wasn't tried, and might open more directions at that barrier.", "migration barrier in all three dimensions (an upper bound), eV": {"r²SCAN": 4.1, "PBEsol": 3.78, "RPBE": 3.56, "optB86b-vdW": 3.84}, "agreement": "r²SCAN, PBEsol, RPBE and optB86b-vdW put the migration barrier from 3.45 to 4.00 eV, a spread of 14% of r²SCAN's value."}, "rates": {"about": "Each is log₁₀ of a rate in s⁻¹, as ν exp(−E/kT) with that functional's energy. ν is 11 THz, the frequency in a sine-shaped well of the limiting hop's r²SCAN height, length and mass. That leaves out the entropy and the number of equivalent hops, which can add two or more decades, and an error of 0.1 eV is 0.75 decades at 400 °C.", "one pair's passages over the highest saddle": {"100 °C": {"r²SCAN": -41.0, "PBEsol": -36.1, "RPBE": -33.6, "optB86b-vdW": -36.2}, "400 °C": {"r²SCAN": -16.9, "PBEsol": -14.2, "RPBE": -12.8, "optB86b-vdW": -14.2}, "800 °C": {"r²SCAN": -5.7, "PBEsol": -4.1, "RPBE": -3.2, "optB86b-vdW": -4.1}}}, "the lowest form, in r²SCAN": {"form": "The guest is on a site of N, 0.43 Å from its centre. Empty site: N (2.4 Å from the guest).", "guest's nearest atoms' distances, Å": {"Al": [2.2, 2.21, 2.54], "Ti": [2.33, 2.33, 2.55], "N": [2.8, 2.82]}, "guest's Bader charge, e": -2.27, "guest's Bader volume, Å³": 22.2, "guest's moment, μB": 0.0, "relaxation volume, Å³": 17.6, "atoms around the guest (x y z from it, Å)": "Al 0.02 2.15 -0.46; Al 0.02 -0.58 2.13; Ti -2.26 -0.45 -0.31; Ti 2.27 -0.45 -0.31; Al 0.01 -2.52 -0.31; Ti 0.01 -0.44 -2.51; N -2.14 1.75 -0.44; N 2.16 1.76 -0.44; N -2.13 -0.43 1.92; N 2.14 -0.43 1.92; N 0.01 1.74 -2.34; Ti -1.89 1.63 1.70; Ti 1.90 1.64 1.71; N 0.01 -2.50 1.72; N -2.07 -0.39 -2.48; N 2.09 -0.39 -2.48; N -2.12 -2.48 -0.40; N 2.13 -2.48 -0.40; N 0.01 -2.48 -2.30"}, "the highest saddle, in r²SCAN": {"on a hop in which": "an atom of N moves 3.02 Å", "guest's nearest atoms' distances, Å": {"Al": [2.28, 2.32, 2.36], "Ti": [2.35, 2.42, 2.63], "N": [2.65, 2.69, 2.71, 2.78, 2.91, 2.96]}, "guest's Bader charge, e": -1.64, "guest's Bader volume, Å³": 19.9, "guest's moment, μB": 0.0, "relaxation volume, Å³": 21.1, "atoms around the guest (x y z from it, Å)": "Al -0.60 -0.06 2.20; Al -0.59 2.24 -0.07; Ti 2.35 -0.12 -0.04; Al -0.55 -2.29 -0.06; Ti -0.56 -0.01 -2.36; Ti -2.63 -0.05 -0.05; N 1.71 2.03 -0.16; N 1.60 -2.16 -0.15; N 1.69 -0.03 2.13; N 1.60 -0.03 -2.28; N -0.49 2.10 1.95; N -0.50 -2.16 1.96; N -0.50 2.08 -2.09; N -0.51 -2.12 -2.08; Ti 1.59 2.04 2.00; N -2.58 2.05 -0.17; Al 1.50 -2.05 -2.14; Al 1.57 2.01 -2.13; Ti 1.59 -2.10 2.03; N -2.57 -0.03 2.13; N -2.58 -2.12 -0.16; N -2.56 -0.02 -2.25"}, "path": {"about": "Energies here are r²SCAN's with the quicker settings, over form A, which is the lowest with the final ones. These hops can be repeated without end, and each round advances the guest by 2.94 Å along [1 -1 0] on average.", "forms": {"A": {"energy, eV": 0.0, "form": "The guest is on a site of N, 0.43 Å from its centre. Empty site: N (2.4 Å from the guest)."}, "B": {"energy, eV": 0.49, "form": "The guest is on a site of N, 0.44 Å from its centre. Empty site: N (2.6 Å from the guest)."}, "C": {"energy, eV": 0.93, "form": "The guest is on a site of N, 0.29 Å from its centre. Empty site: N (2.7 Å from the guest)."}, "D": {"energy, eV": 0.75, "form": "The guest is on a site of N, 0.46 Å from its centre. Empty site: N (2.6 Å from the guest)."}, "E": {"energy, eV": 1.33, "form": "The guest is on a site of N, 0.21 Å from its centre. Empty site: N (5.0 Å from the guest)."}, "F": {"energy, eV": 0.79, "form": "The guest is on a site of N, 0.41 Å from its centre. Empty site: N (3.7 Å from the guest)."}}, "hops": [{"from": "B", "to": "C", "in which": "the guest moves 2.3 Å", "top, eV": 1.81}, {"from": "C", "to": "D", "in which": "an atom of N moves 2.89 Å", "top, eV": 3.51}, {"from": "D", "to": "E", "in which": "an atom of N moves 2.7 Å", "top, eV": 2.94}, {"from": "E", "to": "F", "in which": "an atom of N moves 3.02 Å", "top, eV": 4.01}, {"from": "F", "to": "E", "in which": "an atom of N moves 3.02 Å", "top, eV": 4.01}, {"from": "E", "to": "D", "in which": "an atom of N moves 2.7 Å", "top, eV": 2.94}, {"from": "D", "to": "D", "in which": "the guest moves 2.18 Å", "top, eV": 1.79}, {"from": "D", "to": "C", "in which": "an atom of N moves 2.89 Å", "top, eV": 3.51}, {"from": "C", "to": "B", "in which": "the guest moves 2.3 Å", "top, eV": 1.81}]}, "run_times": ["r²SCAN relaxation of the perfect supercell, in our DFT code (128 atoms): 61 s on 16 vCPUs (AMD EPYC).", "r²SCAN single points at the full cutoff, on the fine mesh with a search for lower electronic states, and on the coarse mesh, in our DFT code, 7 runs (127 to 128 atoms): 1,275 to 6,452 s each on 16 vCPUs (AMD EPYC, Intel Xeon).", "single points in PBEsol, RPBE, optB86b-vdW, in our DFT code, 4 runs (127 to 128 atoms): 119 to 4,935 s each on 8 vCPUs (AMD EPYC, Intel Xeon).", "relaxations of a reference crystal or molecule in each functional, in our DFT code, 10 runs (1 to 8 atoms): 6 to 370 s each on 8 vCPUs (AMD EPYC, Intel Xeon).", "a search for forms and paths with the learned potential PET-OMat-S 1.0, which only proposes structures (127 atoms): 821 s on 8 vCPUs (AMD EPYC).", "a stretch of the search for the lowest path, which is many r²SCAN relaxations and elastic bands, in our DFT code (127 atoms): 2,593 s on 16 vCPUs (AMD EPYC).", "a search for single sites' forms with the learned potential PET-OMat-S 1.0, which only proposes structures, 2 runs (127 to 128 atoms): 75 to 343 s each on 4 vCPUs (AMD EPYC, Intel Xeon).", "r²SCAN relaxations of one site, in our DFT code, 2 runs (127 to 128 atoms): 88 to 102 s each on 8 vCPUs (AMD EPYC)."]}